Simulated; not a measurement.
{"formula": "Ta2NiP", "space_group": "P2_1/m", "property": "surface energy and work function", "of": {"face": "(0 0 1)", "termination": "Ta, with P at 0.92 Å beneath it as cut"}, "method": {"name": "r²SCAN on a slab", "program": "dft", "known_error": "In our r²SCAN tests, work functions were 0.2 eV too low on average and up to 0.7 (37 faces of 16 crystals), and five elements' mean surface energies within 21% of measurement; compounds' are untested."}, "notes": ["The slab has no spin, so any moment that Ni would take up at the face is left out.", "The surface stress is rough: in our test on one face of a metal, it went from 0.8 to 1.9 N/m with the mesh and the thickness.", "The cut breaks 34.5 Ta–Ta (3.02 to 3.48 Å), 23.0 Ta–P (2.59 Å) and 11.5 Ta–Ni (2.72 Å) bonds per nm², for the two new faces together.", "The slab is bare and stoichiometric. A learned potential (PET-OMat) chose its cut and starting positions, from which r²SCAN relaxed it. A reconstruction may have been missed, and no other thickness was tried.", "The values leave out spin–orbit coupling."], "structure": {"cell": {"a": 4.991, "b": 3.481, "c": 6.984, "beta": 110.12}, "sites": [["Ta", "2e", 0.19, 0.25, 0.4242], ["Ta", "2e", 0.1949, 0.25, 0.9238], ["Ni", "2e", 0.638, 0.25, 0.7829], ["P", "2e", 0.6411, 0.25, 0.2845]], "relaxed_in": "r²SCAN", "starting_structure": "a calculated one, made by putting other elements into a structure from the Materials Project or the Crystallography Open Database and relaxing it with the learned potential PET-OMat", "slab": {"atoms": 16, "thickness_A": 13.1, "surface_cell": {"a": 3.48, "b": 4.99, "gamma": 90.0}}}, "values": {"surface_energy_J_per_m2": 2.93, "work_function_eV": 3.19, "tensile_surface_stress_averaged_over_directions_N_per_m": -2.1, "outer_atoms_move_out_from_slab_middle_A": {"Ta": -0.4}}, "ground_state": {"method": "r²SCAN", "program": "dft", "energy_above_hull_meV_per_atom": 0, "magnetic_order": "none"}, "run_times": {"this_property": ["The learned potential PET-OMat, first guess at the structure, which DFT may not use (8 atoms): 9 s on 4 vCPUs (Intel Xeon).", "The learned potential PET-OMat, screening and relaxations of candidate slabs, 3 runs (at most 112 atoms): from 25 s (1 face) to 2.8 min (16 faces) on 16 vCPUs (Intel Xeon), summing to 3.8 min.", "r²SCAN relaxation in a fixed cell, 3 runs (cell with vacuum): from 22 s (16 atoms, 88 k-points, 5 steps) to 66 s (24 atoms, 66 k-points, 5 steps) on 16 vCPUs (Intel Xeon), summing to 2.4 min.", "r²SCAN single point, 6 runs: from 12 s (8 atoms, 1,792 k-points) to 53 s (24 atoms, 128 k-points, cell with vacuum) on 16 vCPUs (Intel Xeon), summing to 2.9 min.", "Together these used 2.4 vCPU-hours.", "These runs were for 3 cuts of its faces together."]}}